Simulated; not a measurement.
{"formula": "SrCa3(CO3)4", "space_group": "R32", "property": "effective masses", "method": {"name": "r²SCAN without spin–orbit coupling or phonons, as the bare bands' conductivity masses, averaged over each edge's carriers at 300 K", "program": "The DFT code and BoltzTraP2 26.3.1", "known_error": "We have no test on bands as narrow as its holes', whose masses depend strongly on the functional, and whose real carriers often hop as small polarons, while in our tests the electrons' masses of 12 semiconductors were 8% off HSE06's."}, "notes": ["A carrier's mass is the harmonic mean over directions.", "The distance to the next band is the least at one k-point, among the states within 0.1 eV of the edge.", "A density-of-states mass gives the effective density of states at 300 K, and can lie under the conductivity mass where a band isn't parabolic.", "Coordinates of k are in the reciprocal axes of the conventional cell.", "The remaining notes are on the crystal's structure and ground state.", "The gap in r²SCAN is typically 20 to 30% too narrow, by our tests."], "caution": "Some of these results are doubtful; see the notes after them.", "structure": {"cell": {"a": 10.159, "c": 8.736}, "sites": [["Sr", "3a", 0, 0, 0], ["Ca", "9d", 0.5324, 0, 0], ["C", "3b", 0, 0, 0.5], ["C", "9e", 0.466, 0, 0.5], ["O", "9e", 0.5929, 0, 0.5], ["O", "9e", 0.8735, 0, 0.5], ["O", "18f", 0.0072, 0.2064, 0.8262]], "relaxed_in": "r²SCAN", "starting_structure": "a calculated one from the Alexandria database"}, "values": {"electron_mass_mₑ": 1.5, "electron_masses_by_direction_mₑ": {"in the ab plane": 1.2, "along c": 3.2}, "electron_density_of_states_mass_mₑ": 2.6, "effective_density_of_conduction_states_at_300_K_per_cm3": 1.1e+20, "conduction_bottom_at": "near k = (0, 0, 0.54)", "distance_to_the_next_conduction_band_eV": 0.23, "hole_mass_mₑ": 5.0, "hole_masses_by_direction_mₑ": {"in the ab plane": 4.2, "along c": 7.8}, "hole_density_of_states_mass_mₑ": 4.1, "effective_density_of_valence_states_at_300_K_per_cm3": 2.1e+20, "valence_top_at": "Γ", "distance_to_the_next_valence_band_eV": 0.14}, "ground_state": {"method": "r²SCAN", "program": "dft", "energy_above_hull_meV_per_atom": 19, "magnetic_order": "none"}, "notes_on_the_results": {"notes": ["HSE06 puts the conduction bottom at Γ, so the electrons' masses may differ from these."]}, "run_times": {"this_property": ["r²SCAN single point with band energies, 2 runs (20 atoms, 54 k-points): 15 s (bands at 1 k-point) and 26 s (bands at 34 k-points) on 4 vCPUs (AMD EPYC).", "r²SCAN single point with band energies, 4 runs (20 atoms, 54 k-points): from 16 s (bands at 153 k-points) to 32 s (bands at 320 k-points) on 16 vCPUs (AMD EPYC), summing to 99 s.", "BoltzTraP2, band interpolation and Boltzmann transport (20 atoms, 7 bands, 267 irreducible k-points): 4 s on 4 vCPUs (Intel Xeon).", "Together these used 29 vCPU-minutes."]}}